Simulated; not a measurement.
{"formula": "CaMn2O4", "space_group": "Pnma", "property": "refractive index and optical absorption", "method": {"name": "r²SCAN+U by independent particles, moved to HSE06's gap, without excitons, local fields, phonons or spin–orbit coupling", "program": "dft", "known_error": "We have no test on magnets, and in our tests on 54 other crystals with direct gaps over 1.2 eV, it missed the refractive index measured below the gap by 3% on average."}, "notes": ["HSE06 can hold up moments and open a false gap in a compound that is really a metal, as many with one d electron or a mixed valence are.", "The onsets share the error of HSE06's gap. In our tests on 44 magnetic insulators of 3d metals, HSE06 missed the measured gap, mostly an edge of absorption, by 0.7 eV on average, and was usually too wide.", "The remaining notes are on the crystal's structure and ground state.", "In our tests on oxides, the gap in r²SCAN with a U missed measured ones by 0.5 eV on average, and was about as often too wide as too narrow.", "r²SCAN+U can choose the wrong magnetic order, or give one to a crystal that really has none."], "caution": "Some of these results are doubtful; see the notes after them.", "structure": {"cell": {"a": 9.083, "b": 3.108, "c": 10.573}, "sites": [["Ca", "4c", 0.2431, 0.25, 0.1589], ["Mn", "4c", 0.0639, 0.25, 0.3908], ["Mn", "4c", 0.0784, 0.25, 0.8959], ["O", "4c", 0.0862, 0.25, 0.5692], ["O", "4c", 0.2805, 0.25, 0.838], ["O", "4c", 0.3875, 0.25, 0.5305], ["O", "4c", 0.4843, 0.25, 0.2764]], "relaxed_in": "r²SCAN+U (U = 1.7 eV on Mn)", "starting_structure": "a calculated one from the Materials Project"}, "values": {"refractive_index_at_long_wavelengths": 2.28, "electronic_permittivity": 5.22, "refractive_index_at_589_nm": 2.47, "refractive_index_at_589_nm_by_polarisation": {"along a": 2.47, "along b": 2.29, "along c": 2.64}, "birefringence_at_long_wavelengths": 0.227, "birefringence_at_589_nm": 0.353, "abbe_number": null, "onset_of_direct_absorption_at_1_per_μm_eV": 1.65, "onset_above_band_gap_eV": 0.01, "onset_of_direct_absorption_at_10_per_μm_eV": 3.19, "direct_absorption_at_589_nm_per_μm": 2.2, "efficiency_of_an_ideal_solar_cell_0.5_μm_thick_by_direct_absorption_percent": 25.7}, "measured": ["Measured on CaMn2O4 (marokite, Pbcm): refractive index 2.42 (at 589 nm, greatest principal value, approximate).", "Measured on CaMn2O4 (marokite, Pbcm): refractive index 2.07 (at 589 nm, least principal value).", "Measured on CaMn2O4 (marokite, Pbcm): refractive index 2.42 (at 589 nm, middle principal value, approximate).", "Measured on CaMn2O4 (marokite, Pbcm): refractive index 2.42 (single crystal, at 589 nm, middle principal value, approximate value).", "Measured on CaMn2O4 (marokite, Pbcm): refractive index 2.1 (single crystal, at 589 nm, least principal value, approximate value).", "Measured on CaMn2O4 (marokite, Pbcm): refractive index 2.42 (single crystal, at 589 nm, greatest principal value, approximate value)."], "ground_state": {"method": "r²SCAN+U", "program": "dft", "energy_above_hull_meV_per_atom": 52, "magnetic_order": "antiferromagnetic"}, "notes_on_the_results": {"notes": ["Every transition is moved up by 1.36 eV, which makes the least direct gap 1.64 eV, as in HSE06. That is also its band gap.", "The transition across r²SCAN+U's least direct gap, at Γ, is forbidden or nearly so: its Kane energy 2|p|²/m is under 0.01 eV. No transition at that point up to 3.0 eV higher has a mean Kane energy of 1 eV.", "Some polarisation reaches 1 per μm at 1.64 eV, and at 2.36 eV all of them do, a spread of 0.72 eV. By axis, it is first reached at 2.36 eV along a, 1.64 eV along b and 2.07 eV along c.", "Up to 9 eV, the mean ε₂, smoothed by 0.1 eV, has 5 peaks, of which the lowest in energy and the most prominent are 0.64 at 2.2 eV, 4.8 at 3.5 eV, 4.9 at 5.2 eV and 4.6 at 8.6 eV.", "Light of 589 nm lies above the direct gap, so the index there is the real part of a complex one, which we haven't tested and which can change fast with the wavelength. The mean index rises by 0.0694 from 656 to 486 nm, for an Abbe number of 21.1, which doesn't count, since the crystal absorbs at or near those wavelengths.", "Sunlight (AM1.5G) offers 24.3 mA/cm² above the band gap of 1.64 eV, of which a film 500 nm thick on a mirror, with no reflection at its front, absorbs 20.8. With only the radiative loss of a perfect absorber with that gap, a film's efficiency would be 25.7%. That is as uncertain as the absorption near the edge.", "The shift exceeds the gap that it corrects, so the strength of the absorption near the edge is uncertain. Where that absorption is strong, the index is uncertain too, even at long wavelengths. In a magnet one shift for all transitions is crude, and those within an ion's own shell, which colour many such crystals, are missing.", "The remaining notes are on the crystal's structure and ground state.", "The crystal lies 52 meV per atom above another structure of this formula, a measured one (COD 9012372) in space group Pbcm."]}, "run_times": {"this_property": ["HSE06 single point with band energies (28 atoms, 24 k-points, bands at 2 k-points, spin-polarised): 91 s on 16 vCPUs (Intel Xeon).", "r²SCAN+U single point with independent-particle optics (28 atoms, 120 k-points, 259 bands, k·p interpolation between the k-points, spin-polarised): 5.0 min on 16 vCPUs (Intel Xeon).", "r²SCAN+U single point with independent-particle optics (28 atoms, 120 k-points, 1 k-point for the optics, 92 empty bands, spin-polarised): 2.4 min on 16 vCPUs (Intel Xeon).", "Together these used 2.4 vCPU-hours."]}}